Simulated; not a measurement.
{"formula": "CuP4", "space_group": "P2_1/c", "property": "orbital make-up of the electronic states", "method": {"name": "r²SCAN, with Löwdin's projections of the states", "program": "our DFT code", "known_error": "In our tests on 61 crystals, our DFT code and VASP agreed within 0.05 eV on a centre and 1 point on a share nine times in ten, but another choice of orbitals often changes a share by 10 to 60% of itself, and typically moves a centre by 0.1 eV, or by 0.3 for an early metal's d and 0.7 for a metal's p."}, "notes": ["Our DFT code projects the states on free atoms' orbitals, made orthogonal by Löwdin's method, and our own script averages over energy, so counts and shares are approximate.", "A shell's centre is the mean energy of the middle 80% of its filled states, over all its element's atoms, and its marks are the means around their 10% and 90% points. Its count includes its share of the bonds, so a formally empty shell has one too.", "Energies are from the Fermi level, and states are counted down to −12 eV, or −17 for P 3p. A shell may have gaps between its marks, so its centre is a mean and needn't be a level. Weight in a distant band can pull a mark far out, and the centre too.", "Densities of states are of both spins, and are converged to about 5%, except beside narrow peaks and in dips. Those at the Fermi level are averaged over about 0.1 eV, so beside a steep edge they take in its tail.", "The rest of the states lies in shells that aren't named, such as most elements' outer s, or in no orbital, as between the atoms. Most metals' empty p shells aren't projected on, so their neighbours' counts and shares take in part of that weight."], "structure": {"cell": {"a": 4.9, "b": 4.916, "c": 7.048, "beta": 98.14}, "sites": [["Cu", "2a", 0, 0, 0], ["P", "4e", 0.2249, 0.1973, 0.7542], ["P", "4e", 0.3921, 0.6323, 0.0922]], "relaxed_in": "r²SCAN", "starting_structure": "a calculated one from the Alexandria database"}, "values": {"filled_shells": {"Cu 3d": {"electrons_per_atom": 9.6, "centre_eV": -3.36, "lower_mark_eV": -4.5, "upper_mark_eV": -2.1}, "P 3p": {"electrons_per_atom": 3.4, "centre_eV": -4.8, "lower_mark_eV": -10.5, "upper_mark_eV": -1.5}}, "states_at_the_fermi_level_per_eV_per_atom": 0.31, "mean_states_per_eV_per_atom_in_ranges_from_the_fermi_level": {"−1.5 to 0 eV": 0.32, "−0.3 to 0 eV": 0.33, "0 to 0.3 eV": 0.34, "0 to 1.5 eV": 0.21}, "shares_at_the_fermi_level_percent": {"P 3p": 64, "Cu 3d": 19, "the rest": 17}, "states_at_the_fermi_level_per_eV_per_atom_of_its_element": {"Cu 3d": 0.3, "P 3p": 0.25}}, "ground_state": {"method": "r²SCAN", "program": "our DFT code", "energy_above_hull_meV_per_atom": 91, "magnetic_order": "none"}, "notes_on_the_results": {"notes": ["Within 1.5 eV of the Fermi level the density of states, per eV and atom and averaged over about 0.1 eV, is highest (0.44) at −0.55 eV. Within 1.5 eV of the Fermi level it is lowest (0.12) at +0.95 eV."]}, "run_times": {"this_property": ["Our DFT code, r²SCAN single point with density of states (10 atoms, 280 k-points, 1,960-point k-mesh for the density of states): 37 s on 16 vCPUs (AMD EPYC)."]}}